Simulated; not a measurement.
{"formula": "ScZrIrPt", "space_group": "F-43m", "property": "orbital make-up of the electronic states", "method": {"name": "r²SCAN, with Löwdin's projections of the states", "program": "our DFT code", "known_error": "In our tests on 61 crystals, our DFT code and VASP agreed within 0.05 eV on a centre and 1 point on a share nine times in ten, but another choice of orbitals often changes a share by 10 to 60% of itself, and typically moves a centre by 0.1 eV, or by 0.3 for an early metal's d and 0.7 for a metal's p."}, "notes": ["Our DFT code projects the states on free atoms' orbitals, made orthogonal by Löwdin's method, and our own script averages over energy, so counts and shares are approximate.", "A shell's centre is the mean energy of the middle 80% of its filled states, over all its element's atoms, and its marks are the means around their 10% and 90% points. Its count includes its share of the bonds, so a formally empty shell has one too.", "Energies are from the Fermi level, and states are counted down to −12 eV, or −17 for Sc 3d and Zr 4d. A shell may have gaps between its marks, so its centre is a mean and needn't be a level. Weight in a distant band can pull a mark far out, and the centre too.", "Densities of states are of both spins, and are converged to about 5%, except beside narrow peaks and in dips. Those at the Fermi level are averaged over about 0.1 eV, so beside a steep edge they take in its tail.", "The rest of the states lies in shells that aren't named, such as most elements' outer s, or in no orbital, as between the atoms. Most metals' empty p shells aren't projected on, so their neighbours' counts and shares take in part of that weight.", "The d shell of Sc is wide enough to take in part of the neighbours' states, so its weight in the filled states and at the Fermi level can be too high.", "These states are calculated without spin–orbit coupling, which would split Ir 5d and Pt 5d."], "structure": {"cell": {"a": 6.577}, "sites": [["Sc", "4a", 0, 0, 0], ["Zr", "4b", 0.5, 0.5, 0.5], ["Ir", "4c", 0.25, 0.25, 0.25], ["Pt", "4d", 0.75, 0.75, 0.75]], "relaxed_in": "r²SCAN", "starting_structure": "a calculated one from the Alexandria database"}, "values": {"filled_shells": {"Sc 3d": {"electrons_per_atom": 1.8, "centre_eV": -3.18, "lower_mark_eV": -5.4, "upper_mark_eV": -0.6}, "Zr 4d": {"electrons_per_atom": 3.0, "centre_eV": -3.37, "lower_mark_eV": -5.5, "upper_mark_eV": -0.5}, "Ir 5d": {"electrons_per_atom": 8.1, "centre_eV": -3.17, "lower_mark_eV": -4.8, "upper_mark_eV": -1.6}, "Pt 5d": {"electrons_per_atom": 9.0, "centre_eV": -4.1, "lower_mark_eV": -5.2, "upper_mark_eV": -2.1}}, "states_at_the_fermi_level_per_eV_per_atom": 0.67, "mean_states_per_eV_per_atom_in_ranges_from_the_fermi_level": {"−1.5 to 0 eV": 0.44, "−0.3 to 0 eV": 0.67, "0 to 0.3 eV": 0.72, "0 to 1.5 eV": 1.05}, "shares_at_the_fermi_level_percent": {"Zr 4d": 31, "Ir 5d": 19, "Sc 3d": 18, "Pt 5d": 14, "the rest": 18}, "states_at_the_fermi_level_per_eV_per_atom_of_its_element": {"Sc 3d": 0.48, "Zr 4d": 0.82, "Ir 5d": 0.51, "Pt 5d": 0.38}}, "ground_state": {"method": "r²SCAN", "program": "our DFT code", "energy_above_hull_meV_per_atom": 112, "magnetic_order": "none"}, "notes_on_the_results": {"notes": ["Within 1.5 eV of the Fermi level the density of states, per eV and atom and averaged over about 0.1 eV, is highest (1.50) at the upper end of that range. Within 1.5 eV of the Fermi level it is lowest (0.24) at −0.90 eV."]}, "run_times": {"this_property": ["Our DFT code, r²SCAN single point with density of states (4 atoms, 9×9×9 k-mesh, 17×17×17 k-mesh for the density of states): 14 s on 4 vCPUs (AMD EPYC)."]}}